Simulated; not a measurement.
{"formula": "C4H8N2O6U", "space_group": "C2/c", "property": "effective masses", "method": {"name": "r²SCAN+rVV10 without spin–orbit coupling or phonons, as the bare bands' conductivity masses, averaged over each edge's carriers at 300 K", "program": "The DFT code and BoltzTraP2 26.3.1"}, "notes": ["A carrier's mass is the harmonic mean over directions.", "The distance to the next band is the least at one k-point, among the states within 0.1 eV of the edge.", "A density-of-states mass gives the effective density of states at 300 K, and can lie under the conductivity mass where a band isn't parabolic.", "Values are capped at 50 mₑ. A heavier mass is only rough, and the interpolation's noise can make it far too light.", "In reality an actinide's 5f bands are much changed by spin–orbit coupling and by correlation, which are left out, so the figures for any edge that is made of them are only a rough guide.", "Coordinates of k are in the reciprocal axes of the conventional cell.", "The remaining notes are on the crystal's structure and ground state.", "The gap in r²SCAN+rVV10 is typically 20 to 30% too narrow, by our tests.", "With spin–orbit coupling a gap in r²SCAN+rVV10 is usually too narrow, so it needn't be nearer the real one than the gap without."], "caution": "Some of these results are doubtful; see the notes after them.", "values": {"electron_mass_mₑ": 36, "electron_masses_by_direction_mₑ": {"along c": 12, "normal to the bc plane": "over 50", "along b": "over 50"}, "electron_density_of_states_mass_mₑ": 23, "effective_density_of_conduction_states_at_300_K_per_cm3": 2.8e+21, "conduction_bottom_at": "zone-boundary point k = (1, 0, 0)", "distance_to_the_next_conduction_band_eV": 0.0, "hole_mass_mₑ": 11, "hole_masses_by_direction_mₑ": {"at 5° from c": 4.7, "at 5° from the normal to the bc plane": 21, "along b": "over 50"}, "hole_density_of_states_mass_mₑ": 9.0, "effective_density_of_valence_states_at_300_K_per_cm3": 6.8e+20, "valence_top_at": "zone-boundary point k = (1, 0, 0)", "distance_to_the_next_valence_band_eV": 0.03}, "structure": {"cell": {"a": 12.779, "b": 7.357, "c": 8.92, "beta": 103.95}, "sites": [["N", "8f", 0.2018, 0.0314, 0.3039], ["H", "8f", 0.0961, 0.5447, 0.1735], ["H", "8f", 0.1006, 0.3555, 0.2988], ["H", "8f", 0.1225, 0.4225, 0.8762], ["H", "8f", 0.241, 0.0939, 0.4037], ["U", "4a", 0, 0, 0], ["C", "8f", 0.1362, 0.4875, 0.2852], ["C", "8f", 0.2461, 0.0336, 0.6975], ["O", "8f", 0.0384, 0.2332, 1.0065], ["O", "8f", 0.0935, 0.0208, 0.2826], ["O", "8f", 0.1849, 0.1098, 0.5799]], "relaxed_in": "r²SCAN+rVV10", "starting_structure": "a measured one from the Crystallography Open Database"}, "ground_state": {"method": "r²SCAN+rVV10", "program": "dft", "energy_above_hull_meV_per_atom": 283, "magnetic_order": "none"}, "notes_on_the_results": {"notes": ["Electrons, whose edge lies at the zone-boundary point k = (1, 0, 0): 12.1 mₑ along c, 1800 normal to the bc plane and 3900 along b, with a harmonic mean of 36.0. Their density-of-states mass, with all bands and valleys, is 22.9 mₑ. At the edge's own wavevector, the next band lies 0.06 eV higher. Among the states within 0.1 eV of the edge, that vertical distance falls to zero.", "Holes, whose edge lies at the zone-boundary point k = (1, 0, 0): 4.66 mₑ at 5° from c, 21.0 at 5° from the normal to the bc plane and 63 along b, with a harmonic mean of 10.8. Their density-of-states mass, with all bands and valleys, is 9.00 mₑ. At the edge's own wavevector, the next band lies 0.09 eV lower. Among the states within 0.1 eV of the edge, that vertical distance falls to about 0.03 eV.", "The gap of these bands, 1.65 eV, is well under HSE06's with spin–orbit coupling, 2.99, so their edges may be other states than the real ones, or have other shapes."], "on_the_method": {"known_error": "We have no test on bands as narrow as its electrons' and holes', whose masses depend strongly on the functional, and whose real carriers often hop as small polarons."}}, "run_times": {"this_property": ["r²SCAN+rVV10 single point with band energies, 4 runs (42 atoms, 3×3×3 k-mesh): from 26 s (bands at 40 k-points) to 61 s (bands at 320 k-points) on 16 vCPUs (AMD EPYC), summing to 3.0 min.", "BoltzTraP2, band interpolation and Boltzmann transport (42 atoms, 11 bands, 204 irreducible k-points): 5 s on 4 vCPUs (Intel Xeon).", "Together these used 49 vCPU-minutes."]}}